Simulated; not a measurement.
{"formula": "CaAg3", "space_group": "Pmmn", "property": "orbital make-up of the electronic states", "method": {"name": "r²SCAN, with Löwdin's projections of the states", "program": "our DFT code", "known_error": "In our tests on 61 crystals, our DFT code and VASP agreed within 0.05 eV on a centre and 1 point on a share nine times in ten, but another choice of orbitals often changes a share by 10 to 60% of itself, and typically moves a centre by 0.1 eV, or by 0.3 for an early metal's d and 0.7 for a metal's p."}, "notes": ["Our DFT code projects the states on free atoms' orbitals, made orthogonal by Löwdin's method, and our own script averages over energy, so counts and shares are approximate.", "A shell's centre is the mean energy of the middle 80% of its filled states, over all its element's atoms, and its marks are the means around their 10% and 90% points. Its count includes its share of the bonds, so a formally empty shell has one too.", "Energies are from the Fermi level, and states are counted down to −12 eV. A shell may have gaps between its marks, so its centre is a mean and needn't be a level. Weight in a distant band can pull a mark far out, and the centre too.", "Densities of states are of both spins, and are converged to about 5%, except beside narrow peaks and in dips. Those at the Fermi level are averaged over about 0.1 eV, so beside a steep edge they take in its tail.", "The empty d shell of Ca is projected on for the shares, and not for the counts.", "The d shell of Ca is wide enough to take in part of the neighbours' states, so its weight at the Fermi level can be too high."], "caution": "Some of these results are doubtful; see the notes after them.", "values": {"filled_shells": {"Ag 4d": {"electrons_per_atom": 9.9, "centre_eV": -4.93, "lower_mark_eV": -5.9, "upper_mark_eV": -4.0}}, "states_at_the_fermi_level_per_eV_per_atom": 0.34, "mean_states_per_eV_per_atom_in_ranges_from_the_fermi_level": {"−1.5 to 0 eV": 0.31, "−0.3 to 0 eV": 0.33, "0 to 0.3 eV": 0.37, "0 to 1.5 eV": 0.4}, "shares_at_the_fermi_level_percent": {"Ca 3d": 32, "Ag 4d": 7, "the rest": 61}, "states_at_the_fermi_level_per_eV_per_atom_of_its_element": {"Ca 3d": 0.43, "Ag 4d": 0.032}}, "structure": {"origin_choice": 2, "cell": {"a": 4.889, "b": 6.168, "c": 5.477}, "sites": [["Ca", "2a", 0.25, 0.25, 0.147], ["Ag", "2b", 0.25, 0.75, 0.216], ["Ag", "4e", 0.25, 0.0075, 0.6536]], "relaxed_in": "r²SCAN", "starting_structure": "a calculated one from the Alexandria database"}, "ground_state": {"method": "r²SCAN", "program": "our DFT code", "energy_above_hull_meV_per_atom": 43, "magnetic_order": "none"}, "notes_on_the_results": {"notes": ["Within 1.5 eV of the Fermi level the density of states, per eV and atom and averaged over about 0.1 eV, is highest (0.44) at +0.65 eV. Within 1.5 eV of the Fermi level it is lowest (0.24) at the lower end of that range.", "The rest of the states lies in shells that aren't named, such as most elements' outer s, or in no orbital, as between the atoms. At the Fermi level it is so large that the named shells are a poor description. Most metals' empty p shells aren't projected on, so their neighbours' counts and shares take in part of that weight.", "The remaining notes are on the crystal's structure and ground state.", "Another structure of this formula, one from Alexandria in space group R-3m, lies 26 meV per atom below the crystal."]}, "run_times": {"this_property": ["Our DFT code, r²SCAN single point with density of states, 2 runs (8 atoms, 294 k-points, 1,848-point k-mesh for the density of states): 22 to 25 s each on 16 vCPUs (AMD EPYC).", "Of these, the runs added for the analysis of the shells (methods run: r²SCAN) used 5.9 vCPU-minutes.", "Of these, the runs added for the analysis of the Fermi level (methods run: r²SCAN) used 6.7 vCPU-minutes.", "A calculation may also rest on runs that weren't added for it."]}}